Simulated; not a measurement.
{"formula": "Ca8Pd2Pt", "space_group": "Cm", "property": "orbital make-up of the electronic states", "method": {"name": "r²SCAN, with Löwdin's projections of the states", "program": "our DFT code", "known_error": "In our tests on 61 crystals, our DFT code and VASP agreed within 0.05 eV on a centre and 1 point on a share nine times in ten, but another choice of orbitals often changes a share by 10 to 60% of itself, and typically moves a centre by 0.1 eV, or by 0.3 for an early metal's d and 0.7 for a metal's p."}, "notes": ["Our DFT code projects the states on free atoms' orbitals, made orthogonal by Löwdin's method, and our own script averages over energy, so counts and shares are approximate.", "A shell's centre is the mean energy of the middle 80% of its filled states, over all its element's atoms, and its marks are the means around their 10% and 90% points. Its count includes its share of the bonds, so a formally empty shell has one too.", "Energies are from the Fermi level, and states are counted down to −12 eV. A shell may have gaps between its marks, so its centre is a mean and needn't be a level. Weight in a distant band can pull a mark far out, and the centre too.", "Densities of states are of both spins, and are converged to about 5%, except beside narrow peaks and in dips. Those at the Fermi level are averaged over about 0.1 eV, so beside a steep edge they take in its tail.", "The empty d shell of Ca is projected on for the shares, and not for the counts.", "The d shell of Ca is wide enough to take in part of the neighbours' states, so its weight at the Fermi level can be too high.", "These states are calculated without spin–orbit coupling, which would split Pt 5d."], "caution": "Some of these results are doubtful; see the notes after them.", "values": {"filled_shells": {"Pd 4d": {"electrons_per_atom": 9.7, "centre_eV": -2.98, "lower_mark_eV": -3.3, "upper_mark_eV": -2.7}, "Pt 5d": {"electrons_per_atom": 9.5, "centre_eV": -3.15, "lower_mark_eV": -3.4, "upper_mark_eV": -2.9}}, "states_at_the_fermi_level_per_eV_per_atom": 0.46, "mean_states_per_eV_per_atom_in_ranges_from_the_fermi_level": {"−1.5 to 0 eV": 0.48, "−0.3 to 0 eV": 0.5, "0 to 0.3 eV": 0.59, "0 to 1.5 eV": 0.95}, "shares_at_the_fermi_level_percent": {"Ca 3d": 56, "Pd 4d": 3, "Pt 5d": 1, "the rest": 40}, "states_at_the_fermi_level_per_eV_per_atom_of_its_element": {"Ca 3d": 0.35, "Pd 4d": 0.065, "Pt 5d": 0.071}}, "structure": {"cell": {"a": 8.63, "b": 13.005, "c": 6.438, "beta": 110.31}, "sites": [["Ca", "2a", 0, 0, 0], ["Ca", "2a", 0.2961, 0, 0.6215], ["Ca", "4b", 0.1372, 0.2972, 0.7887], ["Ca", "4b", 0.355, 0.3695, 0.3882], ["Ca", "4b", 0.4365, 0.1341, 0.1823], ["Pd", "4b", 0.1603, 0.1853, 0.3305], ["Pt", "2a", 0.6411, 0, 0.0098]], "relaxed_in": "r²SCAN", "starting_structure": "a calculated one from the Alexandria database"}, "ground_state": {"method": "r²SCAN", "program": "our DFT code", "energy_above_hull_meV_per_atom": 76, "magnetic_order": "none"}, "notes_on_the_results": {"notes": ["Within 1.5 eV of the Fermi level the density of states, per eV and atom and averaged over about 0.1 eV, is highest (1.31) at +1.45 eV. Within 1.5 eV of the Fermi level it is lowest (0.38) at −0.85 eV.", "The rest of the states lies in shells that aren't named, such as most elements' outer s, or in no orbital, as between the atoms. At the Fermi level it is so large that the named shells are a poor description. Most metals' empty p shells aren't projected on, so their neighbours' counts and shares take in part of that weight."]}, "run_times": {"this_property": ["Our DFT code, r²SCAN single point with density of states, 2 runs (11 atoms, 150 k-points, 1,100-point k-mesh for the density of states): 1.8 to 1.9 min each on 16 vCPUs (AMD EPYC).", "Of these, the runs added for the analysis of the shells (methods run: r²SCAN) used 31 vCPU-minutes.", "Of these, the runs added for the analysis of the Fermi level (methods run: r²SCAN) used 29 vCPU-minutes.", "A calculation may also rest on runs that weren't added for it."]}}